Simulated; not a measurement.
{"series": "A free film of a compound in the phase monoclinic (P2₁/c) with (-101) faces, 8 layers of cations thick, in a 2×1 cell, at its crystal's own lattice, bare", "what_changes": "the compound", "about": "These values are gathered from the members' own records, and the series may have further members that aren't given here. A pair of members is compared in the methods that have both. The methods disagree on it if two put it in opposite orders, each by more than any stated margin, and it's otherwise too close to tell if one is within that margin. Signs are counted likewise. A percentage is null where the mean size is within the margin. Agreement between methods doesn't show that they're right.", "quantities": [{"quantity": "the mean surface energy of its two faces, in J/m²", "methods_and_checks": ["Single points, in VASP unless another code is named, on r²SCAN+rVV10 structures that the learned potential PET-MAD searched, at 0 K with static nuclei. One-shot HSE06 is HSE06's energy and levels on r²SCAN+rVV10's orbitals, without self-consistency. r²SCAN+rVV10's bare surface energies, as means over Wulff shapes, against 17 measured on oxides, nearly all by calorimetry on powders: 28% off on average (our mark is 25%), and 7 are too large in size; the changes between them are 79% off (mark 50%), and 37 of 49 go the right way. This missed our marks. The measurements disagree too: monoclinic ZrO2 has 3.45 J/m² by its heat of solution (Radha et al., 2009), and 1.93 by that of adsorbing water (Drazin and Castro, 2015). r²SCAN+rVV10's shifts of the outer atoms, against 18 from diffraction on TiO2, Al2O3, MgO and ZnO: 64% off on average (our mark is 40%), and 12 are too large in size; 16 of 18 have the right sign. This missed our marks. A search with twice the effort, from another seed, found a lower form, by over 0.02 J/m², in 0 of 40 bare films that keep their phase. The largest gain was 0.00 J/m², or 0% of their mean surface energy. The records give the forms so found, but a film with no such start may have missed as much."], "members": [{"member": "HfO2", "note": "It was cut through a plane of cations, which left at least one face grooved or stepped, with its outer plane only partly filled. Its layers here are equal groups of cations in order of their heights as cut, and one may span two planes.", "r²SCAN+rVV10": 1.817, "r²SCAN": 1.557, "PBEsol": 1.445, "LDA": 1.683, "one-shot HSE06": 1.403}, {"member": "ZrO2", "note": "It was cut through a plane of cations, which left at least one face grooved or stepped, with its outer plane only partly filled. Its layers here are equal groups of cations in order of their heights as cut, and one may span two planes.", "r²SCAN+rVV10": 1.626, "r²SCAN": 1.402, "PBEsol": 1.298, "LDA": 1.508, "one-shot HSE06": 1.29}, {"member": "Hf0.5Zr0.5O2", "note": "It was cut through a plane of cations, which left at least one face grooved or stepped, with its outer plane only partly filled. Its layers here are equal groups of cations in order of their heights as cut, and one may span two planes.", "r²SCAN+rVV10": 1.711, "r²SCAN": 1.478, "PBEsol": 1.364, "LDA": 1.574, "one-shot HSE06": 1.348}], "agreement": {"margin": 0.02, "all methods": {"on_each_member's_sign": {"agree": 3, "disagree": 0}, "on_each_pair's_order": {"agree": 3, "disagree": 0}}, "r²SCAN against r²SCAN+rVV10": {"on_each_member's_sign": {"agree": 3, "disagree": 0}, "on_each_pair's_order": {"agree": 3, "disagree": 0}, "mean_difference": -0.239, "mean_absolute_difference_as_percent_of_the_mean_size": 13.9, "mean_absolute_difference_in_changes_between_members_as_percent_of_their_mean_size": 18.8}, "PBEsol against r²SCAN+rVV10": {"on_each_member's_sign": {"agree": 3, "disagree": 0}, "on_each_pair's_order": {"agree": 3, "disagree": 0}, "mean_difference": -0.349, "mean_absolute_difference_as_percent_of_the_mean_size": 20.3, "mean_absolute_difference_in_changes_between_members_as_percent_of_their_mean_size": 23.0}, "LDA against r²SCAN+rVV10": {"on_each_member's_sign": {"agree": 3, "disagree": 0}, "on_each_pair's_order": {"agree": 3, "disagree": 0}, "mean_difference": -0.13, "mean_absolute_difference_as_percent_of_the_mean_size": 7.5, "mean_absolute_difference_in_changes_between_members_as_percent_of_their_mean_size": 9.9}, "one-shot HSE06 against r²SCAN+rVV10": {"on_each_member's_sign": {"agree": 3, "disagree": 0}, "on_each_pair's_order": {"agree": 3, "disagree": 0}, "mean_difference": -0.371, "mean_absolute_difference_as_percent_of_the_mean_size": 21.6, "mean_absolute_difference_in_changes_between_members_as_percent_of_their_mean_size": 40.8}}}, {"quantity": "the film's energy over the compound's usual crystal, in meV per cation", "methods_and_checks": ["Single points, in VASP unless another code is named, on r²SCAN+rVV10 structures that the learned potential PET-MAD searched, at 0 K with static nuclei. One-shot HSE06 is HSE06's energy and levels on r²SCAN+rVV10's orbitals, without self-consistency. r²SCAN+rVV10's bare surface energies, as means over Wulff shapes, against 17 measured on oxides, nearly all by calorimetry on powders: 28% off on average (our mark is 25%), and 7 are too large in size; the changes between them are 79% off (mark 50%), and 37 of 49 go the right way. This missed our marks. The measurements disagree too: monoclinic ZrO2 has 3.45 J/m² by its heat of solution (Radha et al., 2009), and 1.93 by that of adsorbing water (Drazin and Castro, 2015). r²SCAN+rVV10's shifts of the outer atoms, against 18 from diffraction on TiO2, Al2O3, MgO and ZnO: 64% off on average (our mark is 40%), and 12 are too large in size; 16 of 18 have the right sign. This missed our marks. A search with twice the effort, from another seed, found a lower form, by over 0.02 J/m², in 0 of 40 bare films that keep their phase. The largest gain was 0.00 J/m², or 0% of their mean surface energy. The records give the forms so found, but a film with no such start may have missed as much."], "members": [{"member": "HfO2", "note": "It was cut through a plane of cations, which left at least one face grooved or stepped, with its outer plane only partly filled. Its layers here are equal groups of cations in order of their heights as cut, and one may span two planes.", "r²SCAN+rVV10": 491.7, "r²SCAN": 421.4, "PBEsol": 391.0, "LDA": 455.4, "one-shot HSE06": 379.7}, {"member": "ZrO2", "note": "It was cut through a plane of cations, which left at least one face grooved or stepped, with its outer plane only partly filled. Its layers here are equal groups of cations in order of their heights as cut, and one may span two planes.", "r²SCAN+rVV10": 448.7, "r²SCAN": 387.0, "PBEsol": 358.3, "LDA": 416.4, "one-shot HSE06": 356.0}, {"member": "Hf0.5Zr0.5O2", "note": "It was cut through a plane of cations, which left at least one face grooved or stepped, with its outer plane only partly filled. Its layers here are equal groups of cations in order of their heights as cut, and one may span two planes.", "r²SCAN+rVV10": 467.8, "r²SCAN": 403.9, "PBEsol": 372.8, "LDA": 430.3, "one-shot HSE06": 368.4}], "agreement": {"margin": 3.0, "all methods": {"on_each_member's_sign": {"agree": 3, "disagree": 0}, "on_each_pair's_order": {"agree": 3, "disagree": 0}}, "r²SCAN against r²SCAN+rVV10": {"on_each_member's_sign": {"agree": 3, "disagree": 0}, "on_each_pair's_order": {"agree": 3, "disagree": 0}, "mean_difference": -65.3, "mean_absolute_difference_as_percent_of_the_mean_size": 13.9, "mean_absolute_difference_in_changes_between_members_as_percent_of_their_mean_size": 20.0}, "PBEsol against r²SCAN+rVV10": {"on_each_member's_sign": {"agree": 3, "disagree": 0}, "on_each_pair's_order": {"agree": 3, "disagree": 0}, "mean_difference": -95.4, "mean_absolute_difference_as_percent_of_the_mean_size": 20.3, "mean_absolute_difference_in_changes_between_members_as_percent_of_their_mean_size": 24.0}, "LDA against r²SCAN+rVV10": {"on_each_member's_sign": {"agree": 3, "disagree": 0}, "on_each_pair's_order": {"agree": 3, "disagree": 0}, "mean_difference": -35.4, "mean_absolute_difference_as_percent_of_the_mean_size": 7.5, "mean_absolute_difference_in_changes_between_members_as_percent_of_their_mean_size": 12.1}, "one-shot HSE06 against r²SCAN+rVV10": {"on_each_member's_sign": {"agree": 3, "disagree": 0}, "on_each_pair's_order": {"agree": 3, "disagree": 0}, "mean_difference": -101.0, "mean_absolute_difference_as_percent_of_the_mean_size": 21.6, "mean_absolute_difference_in_changes_between_members_as_percent_of_their_mean_size": 44.9}}}, {"quantity": "the film's gap, in eV", "methods_and_checks": ["Single points, in VASP unless another code is named, on r²SCAN+rVV10 structures that the learned potential PET-MAD searched, at 0 K with static nuclei. One-shot HSE06 is HSE06's energy and levels on r²SCAN+rVV10's orbitals, without self-consistency. The crystals' ionisation energies in HSE06, one-shot or self-consistent, against 9 from photoemission on oxides and GaN: 7% off on average (our mark is 10%), and 3 are too large in size; the changes between them are 71% off (mark 50%), and 24 of 27 go the right way. This missed our marks. A search with twice the effort, from another seed, found a lower form, by over 0.02 J/m², in 0 of 40 bare films that keep their phase. The largest gain was 0.00 J/m², or 0% of their mean surface energy. The records give the forms so found, but a film with no such start may have missed as much. One-shot gaps are wider than self-consistent ones by 10% in TiO2, 32% in CeO2, and within 5% of them in our other compounds that had both."], "members": [{"member": "HfO2", "note": "It was cut through a plane of cations, which left at least one face grooved or stepped, with its outer plane only partly filled. Its layers here are equal groups of cations in order of their heights as cut, and one may span two planes.", "r²SCAN+rVV10": 4.51, "one-shot HSE06": 5.73}, {"member": "ZrO2", "note": "It was cut through a plane of cations, which left at least one face grooved or stepped, with its outer plane only partly filled. Its layers here are equal groups of cations in order of their heights as cut, and one may span two planes.", "r²SCAN+rVV10": 4.23, "one-shot HSE06": 5.41}, {"member": "Hf0.5Zr0.5O2", "note": "It was cut through a plane of cations, which left at least one face grooved or stepped, with its outer plane only partly filled. Its layers here are equal groups of cations in order of their heights as cut, and one may span two planes.", "r²SCAN+rVV10": 4.34, "one-shot HSE06": 5.54}], "agreement": {"margin": 0.05, "one-shot HSE06 against r²SCAN+rVV10": {"on_each_member's_sign": {"agree": 3, "disagree": 0}, "on_each_pair's_order": {"agree": 3, "disagree": 0}, "mean_difference": 1.2, "mean_absolute_difference_as_percent_of_the_mean_size": 27.5, "mean_absolute_difference_in_changes_between_members_as_percent_of_their_mean_size": 14.3}}}, {"quantity": "the crystal's ionisation energy through the film's faces, as their mean, in eV", "methods_and_checks": ["Single points, in VASP unless another code is named, on r²SCAN+rVV10 structures that the learned potential PET-MAD searched, at 0 K with static nuclei. One-shot HSE06 is HSE06's energy and levels on r²SCAN+rVV10's orbitals, without self-consistency. The crystals' ionisation energies in HSE06, one-shot or self-consistent, against 9 from photoemission on oxides and GaN: 7% off on average (our mark is 10%), and 3 are too large in size; the changes between them are 71% off (mark 50%), and 24 of 27 go the right way. This missed our marks. A search with twice the effort, from another seed, found a lower form, by over 0.02 J/m², in 0 of 40 bare films that keep their phase. The largest gain was 0.00 J/m², or 0% of their mean surface energy. The records give the forms so found, but a film with no such start may have missed as much. One-shot gaps are wider than self-consistent ones by 10% in TiO2, 32% in CeO2, and within 5% of them in our other compounds that had both."], "members": [{"member": "HfO2", "note": "It was cut through a plane of cations, which left at least one face grooved or stepped, with its outer plane only partly filled. Its layers here are equal groups of cations in order of their heights as cut, and one may span two planes.", "r²SCAN+rVV10": 7.03, "one-shot HSE06": 7.76}, {"member": "ZrO2", "note": "It was cut through a plane of cations, which left at least one face grooved or stepped, with its outer plane only partly filled. Its layers here are equal groups of cations in order of their heights as cut, and one may span two planes.", "r²SCAN+rVV10": 6.69, "one-shot HSE06": 7.43}, {"member": "Hf0.5Zr0.5O2", "note": "It was cut through a plane of cations, which left at least one face grooved or stepped, with its outer plane only partly filled. Its layers here are equal groups of cations in order of their heights as cut, and one may span two planes.", "r²SCAN+rVV10": 6.7, "one-shot HSE06": 7.43}], "agreement": {"margin": 0.05, "one-shot HSE06 against r²SCAN+rVV10": {"on_each_member's_sign": {"agree": 3, "disagree": 0}, "on_each_pair's_order": {"agree": 2, "disagree": 0, "too_close_to_tell": 1}, "mean_difference": 0.733, "mean_absolute_difference_as_percent_of_the_mean_size": 10.8, "mean_absolute_difference_in_changes_between_members_as_percent_of_their_mean_size": 2.9}}}, {"quantity": "the mean surface stress, in N/m", "methods_and_checks": ["Single points, in VASP unless another code is named, on r²SCAN+rVV10 structures that the learned potential PET-MAD searched, at 0 K with static nuclei. One-shot HSE06 is HSE06's energy and levels on r²SCAN+rVV10's orbitals, without self-consistency. It hasn't been checked against measurements. A search with twice the effort, from another seed, found a lower form, by over 0.02 J/m², in 0 of 40 bare films that keep their phase. The largest gain was 0.00 J/m², or 0% of their mean surface energy. The records give the forms so found, but a film with no such start may have missed as much."], "members": [{"member": "HfO2", "note": "It was cut through a plane of cations, which left at least one face grooved or stepped, with its outer plane only partly filled. Its layers here are equal groups of cations in order of their heights as cut, and one may span two planes.", "r²SCAN+rVV10": 2.26}, {"member": "ZrO2", "note": "It was cut through a plane of cations, which left at least one face grooved or stepped, with its outer plane only partly filled. Its layers here are equal groups of cations in order of their heights as cut, and one may span two planes.", "r²SCAN+rVV10": 0.49}, {"member": "Hf0.5Zr0.5O2", "note": "It was cut through a plane of cations, which left at least one face grooved or stepped, with its outer plane only partly filled. Its layers here are equal groups of cations in order of their heights as cut, and one may span two planes.", "r²SCAN+rVV10": 0.55}]}]}